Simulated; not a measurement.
{"title": "PH₃(g) → PH₂* + H*, at two neighbouring atoms of a step's edge (bare Si and bare Si) on otherwise H-covered Si(001)-2×1 with unrebonded SB steps", "sort": "dissociative adsorption", "process": "epitaxy on Si from the vapour, or its doping, pretreatment or contamination", "equation": "PH₃(g) → PH₂* + H*", "surface": "H-covered Si(001)-2×1 with unrebonded SB steps: a strip of the top layer, three dimers long, that repeats every eight surface spacings. The steps cross its dimer rows, and each atom of their edges keeps a dangling bond. Each dangling bond bears H, except at the reacting site. The site is two neighbouring atoms of a step's edge (Si and Si), which are bare. What it costs to uncover a site isn't counted. In the equation, * marks a group on the surface.", "molecules": ["phosphine"], "series": [{"series": "dissociative adsorption, as the face changes (reaction: PH₃(g) → PH₂* + H*; crystal: Si; cover of the other sites: H)", "what_changes": "the face", "here": "(001)-2×1 with unrebonded SB steps, at two neighbouring atoms of a step's edge (bare Si and bare Si)"}, {"series": "dissociative adsorption, as the reaction changes (crystal: Si; face: (001)-2×1 with unrebonded SB steps; cover of the other sites: H; at two neighbouring atoms of a step's edge (bare Si and bare Si))", "what_changes": "the reaction", "here": "PH₃(g) → PH₂* + H*"}], "method": {"slab": "The slab has 7 atomic layers, and was built at the bulk's r²SCAN+rVV10 lattice constants. Its lowest two layers are held, as is the underside's ending of H. The top's reconstruction and cover were chosen, and weren't tested against others. For this record DFT relaxed all but the 128 held atoms of the slab's 302 (Si₂₀₄H₉₈), in a periodic cell of 15.37 by 30.75 Å at 90° (4.73 nm²) that is 25 Å high.", "dft": "Plane-wave PAW DFT in our DFT code, with a cutoff of 510 eV (around which the plane waves fade out), the single k-point (0.25, 0.25), Gaussian smearing of 0.02 eV and a dipole correction. Each gas is one molecule in a box, at the same cutoff. Structures were converged on r²SCAN+rVV10's own forces, to 0.03 eV/Å unless a doubt says otherwise, by our optimiser, in which a learned potential only chooses the next point. Each energy is then a single point with a search for lower electronic states, magnetic ones included. The values in HSE06-D3(BJ), rev-vdW-DF2 and RPBE are such single points on r²SCAN+rVV10's structures, and not those methods' own minima or saddles. RPBE has no dispersion term, so can put a state that dispersion binds, as it does a large adsorbed molecule, far too high.", "search": "Paths were searched with the potential PET-MAD (PET-MAD-S 1.6, learned from r²SCAN without spin), with D3(BJ) added. From 2 choices of reacting atoms it relaxed 100 poses with the bonds half made, tried to climb from 6 of them to saddles, and drove the bonds from 10 other starts, and found 12 paths, repeats included. DFT puts this surface lowest with parallel spins on its two bare atoms, but the potential knows no spin and searched on the closed shell's structure, so a radical's route could have been missed. One of the lowest paths was then tried in DFT. Each saddle has a negative curvature in DFT, and was followed down on both sides. A lower path, or another reaction altogether, may exist. Any barrier between the gas and the path's start wasn't searched for in DFT.", "zero_point_terms": "They are harmonic, from the vibrations of 13 atoms at and around the reacting bonds, with all the others held. Each is for r²SCAN+rVV10's own states, and needn't suit a method whose value is between others."}, "known_errors": ["This sort of step missed our check against measurements. Against 3 measured activation energies of hydrides' and HCl's sticking on Si(001) and Ge(001), with zero-point terms added and the lowest of our mechanisms for each, r²SCAN+rVV10 was off by 0.33 eV on average (98% of their mean size), and too low in each. On the same structures the error was 0.26 eV (77%) in HSE06-D3(BJ), 0.21 eV (62%) in rev-vdW-DF2, 0.19 eV (57%) in RPBE. An apparent activation energy of sticking is only a rough measure of the saddle's energy from the gas.", "In 94 random steps of this kind, a second search with two to four times the tries found a path more than 0.1 eV lower, or one with no barrier, in 6, where barriers averaged 1.0 eV. Six slower ones hadn't ended, and neither search can find a mechanism that wasn't among its routes.", "On our structures, mostly of non-metals, VASP's single points repeated 133 of r²SCAN+rVV10's barriers to 0.008 eV on average (1% of their mean size), and 159 reaction energies to 0.012 eV (1%). A finer k-mesh moved such values by under 0.01 eV on average (under 1%), and by 0.17 eV at most.", "Energies are electronic ones, extrapolated to no smearing, with no zero-point, thermal or entropy terms and no spin–orbit coupling. They hold for this slab and coverage, and the slab's size wasn't varied for this case."], "doubts": ["Some of these results are doubtful; see the notes after them."], "reacting_bonds": {"site_and_mechanism": "PH₂ goes to a surface Si atom and H to the other", "bonds_to_form": ["P303–Si27", "H304–Si28"], "bonds_to_break": ["P303–H304"]}, "outcome": "One saddle was found on the path.", "values": [{"quantity": "barrier", "definition": "The energy of the saddle less that of the path's start.", "eV": {"r²SCAN+rVV10": 0.11, "HSE06-D3(BJ)": 0.12, "rev-vdW-DF2": 0.1, "RPBE": 0.09}, "agreement": "The slab's 3 methods with dispersion span 0.02 eV, or 18% of r²SCAN+rVV10's value.", "zero_point_term_to_add_eV": {"r²SCAN+rVV10": -0.11}}, {"quantity": "saddle's energy from the gas", "definition": "The energy of the saddle less that of the reactants apart. It's negative where the saddle lies below the gas's level.", "eV": {"r²SCAN+rVV10": -0.83, "HSE06-D3(BJ)": -1.02, "rev-vdW-DF2": -0.9, "RPBE": -0.27}, "agreement": "The slab's 3 methods with dispersion agree on the sign, and span 0.19 eV, or 23% of r²SCAN+rVV10's value. RPBE, without dispersion, has the same sign as r²SCAN+rVV10.", "zero_point_term_to_add_eV": {"r²SCAN+rVV10": -0.01}}, {"quantity": "reverse barrier", "definition": "The energy of the saddle less that of the path's end.", "eV": {"r²SCAN+rVV10": 1.62, "HSE06-D3(BJ)": 1.56, "rev-vdW-DF2": 1.53, "RPBE": 1.57}, "agreement": "The slab's 3 methods with dispersion span 0.09 eV, or 6% of r²SCAN+rVV10's value.", "zero_point_term_to_add_eV": {"r²SCAN+rVV10": -0.07}}, {"quantity": "adsorption energy", "definition": "The energy of the path's start less that of the reactants apart. It's negative where the gas binds. In that state Si27–P303 formed already, though none of the step's bonds has parted. Only places near the reacting sites were searched.", "eV": {"r²SCAN+rVV10": -0.93, "HSE06-D3(BJ)": -1.14, "rev-vdW-DF2": -1.01, "RPBE": -0.36}, "agreement": "The slab's 3 methods with dispersion agree on the sign, and span 0.21 eV, or 23% of r²SCAN+rVV10's value. RPBE, without dispersion, has the same sign as r²SCAN+rVV10.", "zero_point_term_to_add_eV": {"r²SCAN+rVV10": 0.1}}, {"quantity": "reaction energy", "definition": "The energy of the path's end less that of the reactants apart. It's negative where the step releases energy. The product is the minimum in which this path ends, and may not be the lowest.", "eV": {"r²SCAN+rVV10": -2.45, "HSE06-D3(BJ)": -2.58, "rev-vdW-DF2": -2.43, "RPBE": -1.85}, "agreement": "The slab's 3 methods with dispersion agree on the sign, and span 0.15 eV, or 6% of r²SCAN+rVV10's value. RPBE, without dispersion, has the same sign as r²SCAN+rVV10.", "zero_point_term_to_add_eV": {"r²SCAN+rVV10": 0.06}}], "rate_constants": {"about": "log₁₀ of rates in s⁻¹ over one saddle at one site, by harmonic transition-state theory. Each takes its method's energies, and r²SCAN+rVV10's quantum vibrations of the atoms that the zero-point terms cover, with those under 50 cm⁻¹ raised to that. The spread is that of the methods with dispersion. It isn't the whole error, since tunnelling, other paths, anharmonic motion and the other atoms' entropy are left out. None is given where a barrier is too low for the theory, or from a molecule that the method binds by under 3kT. They haven't been checked against measurements, and aren't rates of growth or etching.", "tables": [{"of": "Backwards from the path's end over the saddle.", "rates": [{"celsius": 400, "log10_per_second": {"r²SCAN+rVV10": 0.9, "HSE06-D3(BJ)": 1.4, "rev-vdW-DF2": 1.6, "RPBE": 1.3}, "spread_in_decades": 0.7}, {"celsius": 600, "log10_per_second": {"r²SCAN+rVV10": 3.6, "HSE06-D3(BJ)": 4.0, "rev-vdW-DF2": 4.1, "RPBE": 3.9}, "spread_in_decades": 0.5}, {"celsius": 800, "log10_per_second": {"r²SCAN+rVV10": 5.3, "HSE06-D3(BJ)": 5.6, "rev-vdW-DF2": 5.7, "RPBE": 5.5}, "spread_in_decades": 0.4}, {"celsius": 1000, "log10_per_second": {"r²SCAN+rVV10": 6.5, "HSE06-D3(BJ)": 6.7, "rev-vdW-DF2": 6.8, "RPBE": 6.7}, "spread_in_decades": 0.3}]}]}, "notes": ["In the potential, 1 of the 12 paths that were found reached the product with no saddle."], "states": {"about": "All of these are r²SCAN+rVV10's, unless a key names another method. An atom's number is its place in the cell, and a bonded neighbour is any atom within about 1.3 times the sum of the covalent radii, which at a saddle can be a mere contact. Energies count from the surface before the step, with any arriving gas far away. An imaginary wavenumber is from DFT's curvature along a direction that the optimiser's model gave, so its size is a lower limit. Stiff vibrations are the harmonic ones above 1300 cm⁻¹, of the atoms around the reacting bonds alone. Bader's charges are left out where their basins were doubtful, and on a slab with covalent bonds between like atoms, where their signs can mislead. Löwdin's are on another scale, and are too positive by the electrons that their orbitals miss, as their mean shows. Atoms' moments are Hirshfeld's. A slab's gap and edges are those of the whole thin slab at its k-points, surface states and underside included, so they aren't the material's own. Those points omit Γ, so they can overstate even the slab's gap, and serve only to compare states. Where a molecule has no bound empty level, its LUMO is a state of its box. The dipole is the whole cell's, and is positive where its positive end is on top.", "in_order": [{"state": "the surface before the step", "is": "a minimum", "stiff_vibrations_per_cm": [2158, 2165], "bonded_neighbours_Å": {"Si27": "Si59 2.32, Si3 2.34, Si58 2.35", "Si28": "Si59 2.32, Si4 2.34, Si60 2.35"}, "loewdin_charges_e": {"Si27": 0.01, "Si28": 0.01, "mean of all atoms": 0.04}, "moments_muB": {"cell": -2.0, "Si27": -0.59, "Si28": -0.59}, "gap_eV": {"r²SCAN+rVV10": 1.11, "HSE06-D3(BJ)": 1.45}, "band_edges_from_the_vacuum_eV": {"r²SCAN+rVV10": {"highest_filled": -5.06, "lowest_empty": -3.95}, "HSE06-D3(BJ)": {"highest_filled": -5.25, "lowest_empty": -3.8}}, "dipole_e_Å": 0.43}, {"state": "the arriving gas", "is": "a molecule of PH₃", "lengths_Å": {"P303–H304": 1.42}, "stiff_vibrations_per_cm": [2395, 2403, 2405], "bonded_neighbours_Å": {"P303": "H304 1.42, H305 1.42, H306 1.42", "H304": "P303 1.42"}, "loewdin_charges_e": {"P303": 0.06, "H304": 0.04, "mean of all atoms": 0.05}, "homo_lumo_gap_eV": {"r²SCAN+rVV10": 6.77, "HSE06-D3(BJ)": 6.92}}, {"state": "the path's start", "is": "a minimum", "energy_eV": -0.93, "lengths_Å": {"P303–Si27": 2.3, "H304–Si28": 3.4, "P303–H304": 1.4}, "stiff_vibrations_per_cm": [2126, 2133, 2432, 2467, 2481], "bonded_neighbours_Å": {"Si27": "P303 2.30, Si59 2.34, Si3 2.35, Si58 2.38", "Si28": "Si59 2.35, Si4 2.38, Si60 2.39", "P303": "H304 1.40, H306 1.40, H305 1.41, Si27 2.30", "H304": "P303 1.40"}, "loewdin_charges_e": {"Si27": 0.08, "Si28": -0.29, "P303": 0.48, "H304": 0.08, "mean of all atoms": 0.04}, "gap_eV": {"r²SCAN+rVV10": 1.41, "HSE06-D3(BJ)": 1.81}, "dipole_e_Å": 0.75}, {"state": "the saddle", "is": "a saddle", "energy_eV": -0.83, "lengths_Å": {"P303–Si27": 2.26, "H304–Si28": 2.05, "P303–H304": 1.57}, "angles_deg": {"H304–P303–Si27": 100, "P303–H304–Si28": 142}, "imaginary_wavenumber_per_cm": 334, "stiff_vibrations_per_cm": [2134, 2142, 2387, 2453], "bonded_neighbours_Å": {"Si27": "P303 2.26, Si3 2.35, Si59 2.36, Si58 2.37", "Si28": "Si59 2.36, Si4 2.37, Si60 2.39", "P303": "H306 1.41, H305 1.41, H304 1.57, Si27 2.26", "H304": "P303 1.57"}, "loewdin_charges_e": {"Si27": 0.09, "Si28": -0.22, "P303": 0.33, "H304": 0.04, "mean of all atoms": 0.04}, "gap_eV": {"r²SCAN+rVV10": 1.5, "HSE06-D3(BJ)": 1.89}, "dipole_e_Å": 0.66}, {"state": "the path's end", "is": "a minimum", "energy_eV": -2.45, "lengths_Å": {"P303–Si27": 2.28, "H304–Si28": 1.5, "P303–H304": 3.95}, "stiff_vibrations_per_cm": [2144, 2151, 2163, 2366, 2377], "bonded_neighbours_Å": {"Si27": "P303 2.28, Si3 2.35, Si59 2.35, Si58 2.36", "Si28": "H304 1.50, Si59 2.34, Si4 2.36, Si60 2.37", "P303": "H305 1.42, H306 1.42, Si27 2.28", "H304": "Si28 1.50"}, "loewdin_charges_e": {"Si27": 0.13, "Si28": 0.13, "P303": -0.01, "H304": -0.05, "mean of all atoms": 0.04}, "gap_eV": {"r²SCAN+rVV10": 1.98, "HSE06-D3(BJ)": 2.43}, "dipole_e_Å": 0.4}]}, "structures": {"about": "Positions in Å of the reacting groups and the atoms that hold them, with the vacuum along +z. The slab is periodic in its plane, so two bonded atoms may be printed a cell apart. The minima and saddles are r²SCAN+rVV10's.", "the path's start": "Si3 8.47 15.49 14.96; Si4 10.88 15.32 14.93; Si27 7.82 13.66 13.62; Si28 11.45 13.21 14.00; Si58 5.74 13.45 12.50; Si59 9.78 13.41 12.36; Si60 13.35 13.48 12.57; P303 8.21 12.12 15.29; H304 9.05 11.03 15.02; H305 7.06 11.54 15.86; H306 8.81 12.71 16.41", "the saddle": "Si3 8.46 15.50 14.96; Si4 10.87 15.35 14.94; Si27 7.79 13.64 13.68; Si28 11.45 13.27 13.95; Si58 5.74 13.45 12.51; Si59 9.73 13.43 12.35; Si60 13.37 13.47 12.55; P303 8.49 12.24 15.31; H304 10.04 12.30 15.07; H305 8.07 10.89 15.31; H306 8.15 12.67 16.61", "the path's end": "Si3 8.42 15.47 14.97; Si4 10.82 15.41 14.99; Si27 7.72 13.54 13.81; Si28 11.46 13.48 13.79; Si58 5.76 13.50 12.49; Si59 9.59 13.36 12.38; Si60 13.45 13.48 12.50; P303 7.62 12.08 15.55; H304 11.47 12.28 14.68; H305 6.58 11.26 15.02; H306 6.70 12.93 16.22"}, "notes_on_the_results": {"doubts": ["The total spin changes between the reactants apart and the path's start. The crossing between the spin states wasn't calculated, and may lie higher or slow the step."]}, "run_times": ["relaxations with the learned potential PET-MAD and D3(BJ) (302 atoms): 51 s on 8 vCPUs (AMD EPYC).", "r²SCAN+rVV10 relaxation in our DFT code, with the learned potential PET-MAD choosing the steps, 2 runs (302 atoms): 612 to 679 s each on 16 vCPUs (AMD EPYC).", "a run of our DFT code that needed more memory, 16 runs (302 to 306 atoms): 244 to 816 s each on 16 vCPUs (AMD EPYC, Intel Xeon).", "r²SCAN+rVV10 single point in our DFT code, with a search for lower electronic states, 8 runs (302 to 306 atoms): 261 to 614 s each on 32 vCPUs (AMD EPYC).", "r²SCAN+rVV10 single point in our DFT code, with a search for lower electronic states (302 atoms): 1,069 s on 16 vCPUs (AMD EPYC).", "search for the step's paths with the learned potential PET-MAD and D3(BJ) (306 atoms): 3,346 s on 16 vCPUs (Intel Xeon).", "r²SCAN+rVV10 relaxation in our DFT code, with the learned potential PET-MAD choosing the steps, 4 runs (302 to 306 atoms): 346 to 828 s each on 32 vCPUs (AMD EPYC, Intel Xeon).", "r²SCAN+rVV10 relaxation of a molecule in our DFT code, with the learned potential PET-MAD choosing the steps, 2 runs (4 atoms): 12 to 22 s each on 8 vCPUs (AMD EPYC).", "r²SCAN+rVV10 single point of a molecule in our DFT code, with a search for lower electronic states (4 atoms): 16 s on 8 vCPUs (AMD EPYC).", "r²SCAN+rVV10 search for saddles and their ends in our DFT code, with the learned potential PET-MAD choosing the steps (306 atoms): 2,321 s on 32 vCPUs (AMD EPYC).", "rev-vdW-DF2 single point of a molecule in our DFT code, with a search for lower electronic states (4 atoms): 9 s on 8 vCPUs (AMD EPYC).", "RPBE single point of a molecule in our DFT code, with a search for lower electronic states (4 atoms): 6 s on 8 vCPUs (AMD EPYC).", "HSE06-D3(BJ) single point of a molecule in our DFT code, with a search for lower electronic states (4 atoms): 10 s on 8 vCPUs (AMD EPYC).", "rev-vdW-DF2 single point in our DFT code, with a search for lower electronic states (302 atoms): 524 s on 32 vCPUs (AMD EPYC).", "RPBE single point in our DFT code, with a search for lower electronic states (302 atoms): 738 s on 16 vCPUs (AMD EPYC).", "HSE06-D3(BJ) single point in our DFT code, with a search for lower electronic states (302 atoms): 44 s on one H200.", "rev-vdW-DF2 single points on 3 structures in our DFT code, with a search for lower electronic states (306 atoms): 552 s on 32 vCPUs (Intel Xeon).", "RPBE single points on 3 structures in our DFT code, with a search for lower electronic states (306 atoms): 859 s on 16 vCPUs (AMD EPYC).", "HSE06-D3(BJ) single points on 3 structures in our DFT code, with a search for lower electronic states (306 atoms): 130 s on one H200.", "r²SCAN+rVV10 force constants by finite differences in our DFT code, 3 runs (306 atoms): 3,658 to 5,211 s each on 16 vCPUs (AMD EPYC, Intel Xeon).", "r²SCAN+rVV10 force constants by finite differences in our DFT code (4 atoms): 36 s on 8 vCPUs (AMD EPYC).", "r²SCAN+rVV10 force constants by finite differences in our DFT code (302 atoms): 2,759 s on 32 vCPUs (AMD EPYC)."]}